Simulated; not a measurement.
{"formula": "Cs6SCl2", "space_group": "Pnnm", "property": "orbital make-up of the electronic states", "method": {"name": "r²SCAN+rVV10, with Löwdin's projections of the states", "program": "our DFT code", "known_error": "In our tests on 61 crystals, our DFT code and VASP agreed within 0.05 eV on a centre and 1 point on a share nine times in ten, but another choice of orbitals often changes a share by 10 to 60% of itself, and typically moves a centre by 0.1 eV, or by 0.3 for an early metal's d and 0.7 for a metal's p."}, "notes": ["Our DFT code projects the states on free atoms' orbitals, made orthogonal by Löwdin's method, and our own script averages over energy, so counts and shares are approximate.", "A shell's centre is the mean energy of the middle 80% of its filled states, over all its element's atoms, and its marks are the means around their 10% and 90% points. Its count includes its share of the bonds, so a formally empty shell has one too.", "Energies are from the Fermi level, and states are counted down to −17 eV. A shell may have gaps between its marks, so its centre is a mean and needn't be a level. Weight in a distant band can pull a mark far out, and the centre too.", "Densities of states are of both spins, and are converged to about 5%, except beside narrow peaks and in dips. Those at the Fermi level are averaged over about 0.1 eV, so beside a steep edge they take in its tail.", "The empty d shell of Cs isn't projected on, though those of Ca, Sr and Ba are. So the other atoms' figures take in part of that weight, and can read up to about a fifth higher than they would beside one of those three.", "These states are calculated without spin–orbit coupling, which would split Cs 5p."], "caution": "Some of these results are doubtful; see the notes after them.", "values": {"filled_shells": {"Cs 5p": {"electrons_per_atom": 6.0, "centre_eV": -10.8, "lower_mark_eV": -11.0, "upper_mark_eV": -10.5}, "S 3p": {"electrons_per_atom": 5.5, "centre_eV": -2.37, "lower_mark_eV": -2.4, "upper_mark_eV": -2.3}, "Cl 3p": {"electrons_per_atom": 5.8, "centre_eV": -5.18, "lower_mark_eV": -5.3, "upper_mark_eV": -5.1}}, "states_at_the_fermi_level_per_eV_per_atom": 0.14, "mean_states_per_eV_per_atom_in_ranges_from_the_fermi_level": {"−1.5 to 0 eV": 0.15, "−0.3 to 0 eV": 0.38, "0 to 0.3 eV": 0.3, "0 to 1.5 eV": 0.74}, "shares_at_the_fermi_level_percent": {"S 3p": 2, "Cl 3p": 2, "the rest": 96}, "states_at_the_fermi_level_per_eV_per_atom_of_its_element": {"S 3p": 0.03, "Cl 3p": 0.011}}, "structure": {"cell": {"a": 8.709, "b": 8.573, "c": 14.272}, "sites": [["Cs", "4g", 0.2018, 0.3335, 0], ["Cs", "8h", 0.2255, 0.8367, 0.1651], ["S", "2a", 0, 0, 0], ["Cl", "4f", 0, 0.5, 0.1847]], "relaxed_in": "r²SCAN+rVV10", "starting_structure": "a calculated one from the Alexandria database"}, "ground_state": {"method": "r²SCAN+rVV10", "program": "our DFT code", "energy_above_hull_meV_per_atom": 83, "magnetic_order": "none"}, "notes_on_the_results": {"notes": ["Within 1.5 eV of the Fermi level the density of states, per eV and atom and averaged over about 0.1 eV, is highest (2.11) at +1.45 eV. Unaveraged, it is under 0.002, as in a gap or a very light band, from about −2.32 to −1.02 eV.", "The rest of the states lies in shells that aren't named, such as most elements' outer s, or in no orbital, as between the atoms. At the Fermi level it is so large that the named shells are a poor description. Most metals' empty p shells aren't projected on, so their neighbours' counts and shares take in part of that weight.", "The remaining notes are on the crystal's structure and ground state.", "The ground state's bands, in r²SCAN+rVV10, touch or overlap only slightly, and that functional can close a real gap."]}, "run_times": {"this_property": ["Our DFT code, r²SCAN+rVV10 single point with density of states (18 atoms, 48 k-points, 320-point k-mesh for the density of states): 2.2 min on 16 vCPUs (Intel Xeon)."]}}